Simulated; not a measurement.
{"material": "TiAl(101) on TiSi-ended Ti₅Si₃(0001) (Mn₅Si₃ structure)", "family": "metal films on silicides and a germanide", "design": {"metal": "TiAl(101)", "substrate": "Ti5Si3(0001):TiSi"}, "interface": "TiAl(101) on TiSi-ended Ti₅Si₃(0001) (Mn₅Si₃ structure)", "metal_structure": "L1₀", "model": "A clean film on a clean face, at 0 K. It is strained to a common cell with at least six of its atoms to a layer, and never to a smaller one or a multiple of that, even where the two lattices match, so it usually meets the face at many different sites. The work of adhesion is the work to part them, or twice the metal's surface energy if that is less. The contact angle follows from it by the Young–Dupré equation.", "method": "r²SCAN+rVV10 with PAW at 450 eV, in the DFT code. The learned potential PET-MAD searched for the face's reconstruction and the film's placing, and DFT relaxed the lowest that it found, with the ceramic's lower half held and the film's outer layers rigid. There is no dipole correction. Each material's crystal and surface energy, and an insulator's band edges, were calculated once beforehand, and aren't among this design's timed runs.", "check_against_measurements": {"summary": "No measurement of wetting was found for these crystals, so the values are unchecked. On insulating oxides and halides, the same method's changes were 0.73 J/m² off, against 0.84 for predicting none.", "properties": {}}, "warnings": ["This face's ending names its highest atoms, or an ionic crystal's highest cation, which needn't make up its whole outer plane.", "The film is perfectly ordered, and none of its elements is let gather at a face. Its contact angle is only formal."], "work_of_adhesion_J_per_m2": 3.46, "work_to_part_J_per_m2": 3.46, "work_to_part_before_sides_relax_J_per_m2": 3.74, "work_to_part_by_PET_MAD_J_per_m2": 3.11, "contact_angle_degrees": 46, "metal_surface_energy_J_per_m2": 2.05, "ceramic_surface_energy_mean_of_both_faces_J_per_m2": 2.35, "first_layer_above_highest_ceramic_atom_angstrom": 2.08, "first_layer_to_nearest_ceramic_atom": {"Al–Ti": {"least_angstrom": 2.73, "mean_angstrom": 2.81}, "Al–Si": {"least_angstrom": 2.6, "mean_angstrom": 2.65}, "Ti–Ti": {"least_angstrom": 2.73, "mean_angstrom": 2.8}, "Ti–Si": {"least_angstrom": 2.6, "mean_angstrom": 2.64}}, "in_the_top_angstrom_of_a_cell_of_the_bare_face": "3 Si and 3 Ti", "area_angstrom2": 95.7, "film_principal_strains": [0.001, -0.0137], "angle_as_laid_between_film_shortest_in_plane_bond_and_face_shortest_repeat_degrees": 19.1, "k_mesh": [4, 2, 1], "crystals": ["Ti₅Si₃ is indexed in P63/mcm, with a = 7.432 Å, c = 5.100 Å, as DFT relaxed it. It started from the Crystallography Open Database's entry 1541130, which PET-MAD relaxed first.", "TiAl is indexed in P4/mmm, with a = 2.806 Å, c = 4.057 Å, as DFT relaxed it. It started from the Materials Project's entry mp-1953, which PET-MAD relaxed first."], "structure_relaxed_by_PET_MAD": {"cell_angstrom": [[-3.716, -6.436, 0.0], [11.148, -6.436, 0.0], [0.0, 0.0, 29.063]], "elements": ["Ti", "Ti", "Ti", "Ti", "Ti", "Ti", "Si", "Si", "Si", "Si", "Si", "Si", "Ti", "Ti", "Ti", "Ti", "Ti", "Ti", "Ti", "Ti", "Ti", "Ti", "Si", "Si", "Si", "Si", "Si", "Si", "Ti", "Ti", "Ti", "Ti", "Ti", "Ti", "Ti", "Ti", "Ti", "Ti", "Si", "Si", "Si", "Si", "Si", "Si", "Ti", "Ti", "Ti", "Ti", "Ti", "Ti", "Ti", "Ti", "Ti", "Ti", "Si", "Si", "Si", "Si", "Si", "Si", "Ti", "Ti", "Ti", "Ti", "Ti", "Ti", "Ti", "Ti", "Ti", "Ti", "Ti", "Al", "Al", "Al", "Al", "Al", "Al", "Al", "Ti", "Ti", "Ti", "Ti", "Ti", "Ti", "Ti", "Al", "Al", "Al", "Al", "Al", "Al", "Al", "Ti", "Ti", "Ti", "Ti", "Ti", "Ti", "Ti", "Al", "Al", "Al", "Al", "Al", "Al", "Al", "Ti", "Ti", "Ti", "Ti", "Ti", "Ti", "Ti", "Al", "Al", "Al", "Al", "Al", "Al", "Al"], "positions_angstrom": [[5.466, -6.445, 14.304], [-1.93, -6.436, 14.283], [6.517, -11.382, 14.322], [2.813, -4.853, 14.254], [-0.874, -1.614, 14.332], [2.8, -7.99, 14.306], [8.139, -6.568, 14.472], [0.789, -6.366, 14.476], [5.217, -9.002, 14.42], [1.538, -2.523, 14.453], [-2.316, -3.885, 14.499], [5.167, -3.886, 14.375], [7.432, -8.625, 13.185], [0.012, -8.528, 13.212], [7.442, -4.332, 13.395], [-0.01, -4.264, 13.312], [9.283, -6.45, 11.918], [1.852, -6.433, 11.889], [4.644, -8.044, 11.888], [0.932, -1.605, 11.902], [-2.798, -4.82, 11.876], [4.646, -4.828, 11.892], [6.648, -6.439, 11.904], [-0.792, -6.411, 11.86], [5.943, -10.351, 11.9], [2.244, -3.89, 11.863], [-1.458, -2.542, 11.873], [2.26, -8.989, 11.902], [7.428, -4.297, 10.619], [-0.001, -4.285, 10.595], [7.425, -8.588, 10.595], [3.721, -2.14, 10.592], [5.573, -6.436, 9.332], [-1.859, -6.436, 9.332], [6.503, -11.264, 9.332], [2.787, -4.828, 9.332], [-0.929, -1.608, 9.332], [2.787, -8.044, 9.332], [8.233, -6.436, 9.332], [0.801, -6.436, 9.332], [5.173, -8.96, 9.332], [1.457, -2.524, 9.332], [-2.259, -3.912, 9.332], [5.173, -3.912, 9.332], [7.432, -8.581, 8.001], [-0.0, -8.581, 8.001], [7.432, -4.291, 8.001], [0.001, -4.291, 8.001], [9.273, -6.436, 6.938], [1.842, -6.436, 6.938], [4.653, -8.059, 6.937], [0.937, -1.623, 6.937], [-2.778, -4.812, 6.937], [4.653, -4.812, 6.937], [6.639, -6.436, 6.653], [-0.793, -6.436, 6.653], [5.971, -10.341, 6.653], [2.255, -3.905, 6.653], [-1.462, -2.532, 6.656], [2.254, -8.968, 6.656], [3.715, -10.726, 5.5], [-0.001, -4.29, 5.5], [7.432, -8.581, 5.5], [0.0, -8.581, 5.5], [2.654, -9.566, 16.604], [3.162, -12.288, 16.67], [3.644, -15.076, 16.11], [8.388, -14.142, 16.708], [4.199, -17.86, 16.737], [8.904, -16.951, 16.578], [9.569, -19.653, 16.678], [1.015, -14.143, 16.636], [1.571, -16.915, 16.658], [5.776, -13.209, 16.674], [6.79, -18.77, 16.66], [6.28, -15.984, 16.682], [11.088, -15.071, 16.204], [0.481, -11.399, 16.615], [2.122, -15.367, 18.889], [6.339, -11.72, 18.986], [6.906, -14.446, 19.0], [7.935, -19.997, 18.89], [7.39, -17.209, 18.901], [1.045, -9.838, 18.876], [1.564, -12.59, 18.951], [-0.532, -14.461, 18.95], [3.706, -10.768, 18.944], [4.216, -13.562, 18.895], [5.292, -19.05, 18.98], [4.737, -16.257, 18.915], [9.544, -15.392, 18.902], [10.055, -18.122, 18.95], [0.538, -15.675, 21.256], [4.784, -11.997, 21.256], [5.315, -14.755, 21.256], [10.093, -13.836, 21.256], [5.846, -17.514, 21.256], [10.624, -16.594, 21.256], [0.007, -12.916, 21.256], [-2.117, -14.755, 21.256], [2.13, -11.078, 21.256], [2.661, -13.836, 21.256], [7.439, -12.916, 21.256], [3.192, -16.594, 21.256], [7.969, -15.675, 21.256], [8.5, -18.433, 21.256], [2.707, -9.536, 23.563], [3.238, -12.294, 23.563], [3.769, -15.053, 23.563], [8.547, -14.133, 23.563], [4.3, -17.811, 23.563], [9.078, -16.892, 23.563], [9.608, -19.65, 23.563], [1.115, -14.133, 23.563], [1.646, -16.892, 23.563], [5.892, -13.214, 23.563], [6.954, -18.731, 23.563], [6.423, -15.972, 23.563], [11.201, -15.053, 23.563], [0.584, -11.375, 23.563]]}, "structure_relaxed_by_DFT": {"cell_angstrom": [[-3.716, -6.436, 0.0], [11.148, -6.436, 0.0], [0.0, 0.0, 29.063]], "elements": ["Ti", "Ti", "Ti", "Ti", "Ti", "Ti", "Si", "Si", "Si", "Si", "Si", "Si", "Ti", "Ti", "Ti", "Ti", "Ti", "Ti", "Ti", "Ti", "Ti", "Ti", "Si", "Si", "Si", "Si", "Si", "Si", "Ti", "Ti", "Ti", "Ti", "Ti", "Ti", "Ti", "Ti", "Ti", "Ti", "Si", "Si", "Si", "Si", "Si", "Si", "Ti", "Ti", "Ti", "Ti", "Ti", "Ti", "Ti", "Ti", "Ti", "Ti", "Si", "Si", "Si", "Si", "Si", "Si", "Ti", "Ti", "Ti", "Ti", "Ti", "Ti", "Ti", "Ti", "Ti", "Ti", "Ti", "Al", "Al", "Al", "Al", "Al", "Al", "Al", "Ti", "Ti", "Ti", "Ti", "Ti", "Ti", "Ti", "Al", "Al", "Al", "Al", "Al", "Al", "Al", "Ti", "Ti", "Ti", "Ti", "Ti", "Ti", "Ti", "Al", "Al", "Al", "Al", "Al", "Al", "Al", "Ti", "Ti", "Ti", "Ti", "Ti", "Ti", "Ti", "Al", "Al", "Al", "Al", "Al", "Al", "Al"], "positions_angstrom": [[5.483, -6.458, 14.272], [-1.973, -6.427, 14.252], [6.487, -11.368, 14.295], [2.805, -4.834, 14.238], [-0.892, -1.63, 14.282], [2.792, -7.98, 14.282], [8.144, -6.584, 14.42], [0.774, -6.356, 14.475], [5.208, -9.002, 14.413], [1.533, -2.522, 14.44], [-2.327, -3.884, 14.479], [5.178, -3.888, 14.366], [7.428, -8.638, 13.131], [0.017, -8.52, 13.221], [7.441, -4.335, 13.362], [-0.022, -4.263, 13.296], [9.295, -6.456, 11.895], [1.849, -6.432, 11.878], [4.641, -8.048, 11.869], [0.937, -1.62, 11.882], [-2.813, -4.824, 11.857], [4.654, -4.833, 11.872], [6.659, -6.446, 11.886], [-0.804, -6.414, 11.84], [5.933, -10.353, 11.875], [2.256, -3.889, 11.858], [-1.457, -2.547, 11.84], [2.249, -8.992, 11.9], [7.422, -4.297, 10.614], [0.005, -4.287, 10.597], [7.423, -8.591, 10.578], [3.722, -2.139, 10.591], [5.573, -6.436, 9.332], [-1.859, -6.436, 9.332], [6.503, -11.264, 9.332], [2.787, -4.828, 9.332], [-0.929, -1.608, 9.332], [2.787, -8.044, 9.332], [8.233, -6.436, 9.332], [0.801, -6.436, 9.332], [5.173, -8.96, 9.332], [1.457, -2.524, 9.332], [-2.259, -3.912, 9.332], [5.173, -3.912, 9.332], [7.432, -8.581, 8.001], [-0.0, -8.581, 8.001], [7.432, -4.291, 8.001], [0.001, -4.291, 8.001], [9.273, -6.436, 6.938], [1.842, -6.436, 6.938], [4.653, -8.059, 6.937], [0.937, -1.623, 6.937], [-2.778, -4.812, 6.937], [4.653, -4.812, 6.937], [6.639, -6.436, 6.653], [-0.793, -6.436, 6.653], [5.971, -10.341, 6.653], [2.255, -3.905, 6.653], [-1.462, -2.532, 6.656], [2.254, -8.968, 6.656], [3.715, -10.726, 5.5], [-0.001, -4.29, 5.5], [7.432, -8.581, 5.5], [0.0, -8.581, 5.5], [2.681, -9.535, 16.577], [3.179, -12.272, 16.61], [3.644, -15.061, 16.0], [8.41, -14.142, 16.687], [4.195, -17.842, 16.704], [8.914, -16.966, 16.542], [9.577, -19.66, 16.646], [1.034, -14.114, 16.602], [1.592, -16.902, 16.642], [5.806, -13.214, 16.628], [6.785, -18.771, 16.634], [6.288, -15.958, 16.653], [11.108, -15.08, 16.263], [0.495, -11.404, 16.584], [2.12, -15.366, 18.844], [6.333, -11.722, 18.957], [6.93, -14.44, 19.0], [7.935, -19.99, 18.854], [7.371, -17.198, 18.859], [1.056, -9.831, 18.851], [1.559, -12.584, 18.92], [-0.523, -14.451, 18.917], [3.714, -10.763, 18.894], [4.224, -13.555, 18.84], [5.298, -19.045, 18.936], [4.745, -16.247, 18.871], [9.553, -15.401, 18.862], [10.062, -18.116, 18.906], [0.544, -15.671, 21.204], [4.791, -11.993, 21.204], [5.321, -14.752, 21.204], [10.099, -13.832, 21.204], [5.852, -17.51, 21.204], [10.63, -16.59, 21.204], [0.013, -12.913, 21.204], [-2.11, -14.752, 21.204], [2.136, -11.074, 21.204], [2.667, -13.832, 21.204], [7.445, -12.913, 21.204], [3.198, -16.59, 21.204], [7.976, -15.671, 21.204], [8.506, -18.429, 21.204], [2.714, -9.532, 23.512], [3.244, -12.291, 23.512], [3.775, -15.049, 23.512], [8.553, -14.13, 23.512], [4.306, -17.807, 23.512], [9.084, -16.888, 23.512], [9.615, -19.646, 23.512], [1.121, -14.13, 23.512], [1.652, -16.888, 23.512], [5.899, -13.21, 23.512], [6.96, -18.727, 23.512], [6.43, -15.968, 23.512], [11.207, -15.049, 23.512], [0.59, -11.371, 23.512]]}, "run_times": ["search of a film's placings with PET-MAD (120 atoms): 58 s on 16 vCPUs (Intel Xeon).", "r²SCAN+rVV10 relaxation of a slab, 5 runs (56 to 120 atoms): 34 to 204 s each on 16 vCPUs (AMD EPYC)."]}